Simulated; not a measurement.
{"formula": "Mg5Rh4In", "space_group": "P4/mmm", "property": "orbital make-up of the electronic states", "method": {"name": "r²SCAN, with Löwdin's projections of the states", "program": "our DFT code", "known_error": "In our tests on 61 crystals, our DFT code and VASP agreed within 0.05 eV on a centre and 1 point on a share nine times in ten, but another choice of orbitals often changes a share by 10 to 60% of itself, and typically moves a centre by 0.1 eV, or by 0.3 for an early metal's d and 0.7 for a metal's p."}, "notes": ["Our DFT code projects the states on free atoms' orbitals, made orthogonal by Löwdin's method, and our own script averages over energy, so counts and shares are approximate.", "A shell's centre is the mean energy of the middle 80% of its filled states, over all its element's atoms, and its marks are the means around their 10% and 90% points. Its count includes its share of the bonds, so a formally empty shell has one too.", "Energies are from the Fermi level, and states are counted down to −12 eV, or −17 for In 5s and In 5p. A shell may have gaps between its marks, so its centre is a mean and needn't be a level. Weight in a distant band can pull a mark far out, and the centre too.", "Densities of states are of both spins, and are converged to about 5%, except beside narrow peaks and in dips. Those at the Fermi level are averaged over about 0.1 eV, so beside a steep edge they take in its tail.", "The rest of the states lies in shells that aren't named, such as most elements' outer s, or in no orbital, as between the atoms. Most metals' empty p shells aren't projected on, so their neighbours' counts and shares take in part of that weight.", "These states are calculated without spin–orbit coupling, which would split In 5p."], "values": {"filled_shells": {"Rh 4d": {"electrons_per_atom": 8.9, "centre_eV": -1.8, "lower_mark_eV": -3.3, "upper_mark_eV": -0.6}, "In 5s": {"electrons_per_atom": 1.4, "centre_eV": -5.54, "lower_mark_eV": -8.7, "upper_mark_eV": -1.5}, "In 5p": {"electrons_per_atom": 2.7, "centre_eV": -3.09, "lower_mark_eV": -6.9, "upper_mark_eV": -0.6}}, "states_at_the_fermi_level_per_eV_per_atom": 0.41, "mean_states_per_eV_per_atom_in_ranges_from_the_fermi_level": {"−1.5 to 0 eV": 1.2, "−0.3 to 0 eV": 0.5, "0 to 0.3 eV": 0.37, "0 to 1.5 eV": 0.27}, "shares_at_the_fermi_level_percent": {"Rh 4d": 56, "In 5p": 11, "In 5s": 2, "the rest": 31}, "states_at_the_fermi_level_per_eV_per_atom_of_its_element": {"Rh 4d": 0.57, "In 5s": 0.074, "In 5p": 0.45}}, "structure": {"cell": {"a": 3.145, "c": 16.299}, "sites": [["Mg", "1a", 0, 0, 0], ["Mg", "2g", 0, 0, 0.1851], ["Mg", "2g", 0, 0, 0.3671], ["Rh", "2h", 0.5, 0.5, 0.0926], ["Rh", "2h", 0.5, 0.5, 0.2802], ["In", "1d", 0.5, 0.5, 0.5]], "relaxed_in": "r²SCAN", "starting_structure": "a calculated one from the Alexandria database"}, "ground_state": {"method": "r²SCAN", "program": "our DFT code", "energy_above_hull_meV_per_atom": 68, "magnetic_order": "none"}, "notes_on_the_results": {"notes": ["Within 1.5 eV of the Fermi level the density of states, per eV and atom and averaged over about 0.1 eV, is highest (1.78) at −0.85 eV. It stays above half of that from −2.03 to −0.38 eV, which reaches beyond those 1.5 eV. Within 1.5 eV of the Fermi level it is lowest (0.20) at +1.25 eV."]}, "run_times": {"this_property": ["Our DFT code, r²SCAN single point with density of states (10 atoms, 363 k-points, 1,764-point k-mesh for the density of states): 15 s on 16 vCPUs (AMD EPYC)."]}}